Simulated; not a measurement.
{"material": "monolayer ZrS₂ on Ru(0001)", "family": "contacts to monolayer semiconductors", "design": {"channel": "ZrS2", "contact": "Ru", "face": null}, "system": "monolayer ZrS₂ on Ru(0001)", "channel": "ZrS₂", "contact": "Ru", "contact_structure": "hcp", "contact_face": "(0001)", "method": "One unstrained sheet on a slab of the contact, relaxed in r²SCAN+rVV10 by our DFT code, with 0.1 eV of Gaussian smearing, from a structure that the learned potential PET-MAD had chosen and relaxed. The free sheet's HSE06 band edges, with spin–orbit shifts from r²SCAN in VASP, are placed by the electrostatic potential at the sheet's innermost atoms. The values are the cells' weighted mean.", "check_against_measurements": {"summary": "Against published spectra of 18 monolayers on clean conductors (such as those of Bruix et al.), hole barriers were 0.20 eV off (root mean square, and 0.64 at worst), and the change from one channel to another 0.13 eV off, while three monolayer transistors' electron barriers (Xing et al. and Liu et al.) were 0.16 to 0.63 eV under the calculated ones. The change from one contact to another is much less sure: in those spectra it was 0.23 eV off, no better than predicting no change (0.20), and in devices, mostly of thicker flakes that were calculated as one sheet, it was 0.34 eV off against 0.42, a gain that rests on one laboratory's series, with only 5 of 14 large calculated changes measured at half their size or more. One more measured contact gave no result, as its relaxation didn't settle. A later comparison, with one spectrum each of MoSSe, WSSe, PtTe₂, phosphorene, arsenene and PbI₂ (such as that of Sakano et al.), was worse: their hole barriers were 0.38 eV off (0.73 for phosphorene), and a change of channel 0.41 eV, against 0.73 for predicting none. Beyond those, only the dichalcogenides of Mo and W, PtSe₂, InSe and GaSe were compared. The other properties, the metallic compounds and most of the other contacts weren't.", "properties": {"electron barrier": {"bar": "missed, with an error of 0.23 eV in a change of contact in spectra, against 0.20 for predicting no change, though it met the bar in devices and, over all the spectra, for a change of channel", "least_change_taken_as_resolved": "0.45 eV"}, "hole barrier": {"bar": "missed, with an error of 0.23 eV in a change of contact in spectra, against 0.20 for predicting no change, though it met the bar in devices and, over all the spectra, for a change of channel", "least_change_taken_as_resolved": "0.45 eV"}}, "failed": {"a barrier's change between two contacts, against spectra": "an error in a change of 0.23 eV, against a bar of 0.40 and 0.20 for predicting no change, though it beat that against devices"}}, "limits": "This is an ideal, clean and static contact to an undoped sheet, unlike a metal that is evaporated straight onto one. The free sheet's edges are moved rigidly, which leaves out the contact's screening of the gap and the mixing of their states. Barriers read from transistors can be far lower. Only pure Fe, Co and Ni have spin, and no charge density wave is looked for, though a contact's free top layer can relax into one. The sheet can shift one thin slab's work function by up to about 0.3 eV.", "caution": "Some of these results are doubtful; see the notes after them.", "definitions": "The electron barrier is the sheet's conduction edge less the Fermi level, and the hole barrier the Fermi level less its valence edge. The spacing is between the two facing planes of atoms. The work of separation parts the two without letting either relax.", "free_sheet": {"structure": "1T", "lattice_A": [3.678, 3.678], "ionisation_energy_eV": 7.059, "electron_affinity_eV": 5.073}, "values": {"electron_barrier_eV": 0.749, "hole_barrier_eV": 1.237, "work_function_of_slab_underside_eV": 5.147, "vacuum_level_change_on_adding_sheet_eV": 0.089, "rigid_work_of_separation_J_per_m2": 2.389, "spacing_between_outer_planes_A": 2.096}, "cells": [{"contact_thickness": "5 planes", "contact_strains": [0.001, 0.001], "area_A2": 82.01, "weight": 0.5, "values": {"electron_barrier_eV": 0.753, "hole_barrier_eV": 1.233, "work_function_of_slab_underside_eV": 5.118, "vacuum_level_change_on_adding_sheet_eV": 0.113, "rigid_work_of_separation_J_per_m2": 2.424, "spacing_between_outer_planes_A": 2.088}, "largest_force_eV_per_A": 0.022, "structure_from_learned_potential": {"cell_A": [[-1.839, 9.556, 0.0], [-7.356, -6.371, 0.0], [0.0, 0.0, 27.523]], "symbols": ["Zr", "S", "S", "Zr", "S", "S", "Zr", "S", "S", "Zr", "S", "S", "Zr", "S", "S", "Zr", "S", "S", "Zr", "S", "S", "Ru", "Ru", "Ru", "Ru", "Ru", "Ru", "Ru", "Ru", "Ru", "Ru", "Ru", "Ru", "Ru", "Ru", "Ru", "Ru", "Ru", "Ru", "Ru", "Ru", "Ru", "Ru", "Ru", "Ru", "Ru", "Ru", "Ru", "Ru", "Ru", "Ru", "Ru", "Ru", "Ru", "Ru", "Ru", "Ru", "Ru", "Ru", "Ru", "Ru", "Ru", "Ru", "Ru", "Ru", "Ru", "Ru", "Ru", "Ru", "Ru", "Ru", "Ru", "Ru", "Ru", "Ru", "Ru", "Ru", "Ru", "Ru", "Ru", "Ru", "Ru", "Ru", "Ru", "Ru", "Ru"], "positions_A": [[-10.873, 1.506, 19.114], [-11.076, 3.64, 20.523], [-9.148, 2.82, 17.723], [-12.738, 4.663, 18.74], [-12.738, 6.739, 20.407], [-10.666, 5.782, 17.721], [-9.051, 4.741, 19.491], [-8.994, 7.043, 20.52], [-7.347, 5.613, 17.721], [-10.942, 7.941, 19.104], [-10.773, 10.105, 20.412], [-9.272, 8.978, 17.405], [-5.331, 4.781, 19.101], [-5.48, 6.933, 20.408], [-3.534, 5.804, 17.437], [-7.276, 7.967, 18.736], [-7.211, 10.046, 20.221], [-5.249, 8.796, 17.408], [-8.976, 11.147, 18.741], [-8.922, 13.098, 20.517], [-7.109, 12.374, 17.403], [0.009, -0.019, 15.423], [-1.15, 2.454, 15.422], [-2.691, 0.254, 15.424], [-4.246, -1.935, 15.445], [-5.783, -4.15, 15.422], [-2.266, 4.898, 15.432], [-3.836, 2.678, 15.446], [-5.374, 0.489, 15.39], [-6.918, -1.716, 15.424], [-3.39, 7.347, 15.431], [-4.95, 5.15, 15.432], [-6.512, 2.931, 15.425], [-8.038, 0.725, 15.446], [-1.415, -0.653, 13.37], [-2.546, 1.797, 13.37], [-4.102, -0.408, 13.37], [-5.659, -2.614, 13.37], [-7.215, -4.819, 13.37], [-3.678, 4.247, 13.37], [-5.234, 2.042, 13.37], [-6.79, -0.163, 13.37], [-0.99, 4.002, 13.37], [-4.81, 6.697, 13.37], [-6.366, 4.492, 13.37], [-7.922, 2.287, 13.37], [-2.122, 6.452, 13.37], [0.0, 0.0, 11.212], [-1.132, 2.45, 11.212], [-2.688, 0.245, 11.212], [-4.244, -1.96, 11.212], [-5.8, -4.166, 11.212], [-2.264, 4.9, 11.212], [-3.82, 2.695, 11.212], [-5.376, 0.49, 11.212], [-6.932, -1.715, 11.212], [-3.395, 7.351, 11.212], [-4.951, 5.146, 11.212], [-6.507, 2.94, 11.212], [-8.064, 0.735, 11.212], [-1.415, -0.653, 9.057], [-2.546, 1.797, 9.057], [-4.102, -0.408, 9.057], [-5.659, -2.614, 9.057], [-7.215, -4.819, 9.057], [-3.678, 4.247, 9.057], [-5.234, 2.042, 9.057], [-6.79, -0.163, 9.057], [-0.99, 4.002, 9.057], [-4.81, 6.697, 9.057], [-6.366, 4.492, 9.057], [-7.922, 2.287, 9.057], [-2.122, 6.452, 9.057], [0.0, 0.0, 7.0], [-1.132, 2.45, 7.0], [-2.688, 0.245, 7.0], [-4.244, -1.96, 7.0], [-5.8, -4.166, 7.0], [-2.264, 4.9, 7.0], [-3.82, 2.695, 7.0], [-5.376, 0.49, 7.0], [-6.932, -1.715, 7.0], [-3.395, 7.351, 7.0], [-4.951, 5.146, 7.0], [-6.507, 2.94, 7.0], [-8.064, 0.735, 7.0]]}, "structure_after_dft": {"cell_A": [[-1.839, 9.556, 0.0], [-7.356, -6.371, 0.0], [0.0, 0.0, 27.523]], "symbols": ["Zr", "S", "S", "Zr", "S", "S", "Zr", "S", "S", "Zr", "S", "S", "Zr", "S", "S", "Zr", "S", "S", "Zr", "S", "S", "Ru", "Ru", "Ru", "Ru", "Ru", "Ru", "Ru", "Ru", "Ru", "Ru", "Ru", "Ru", "Ru", "Ru", "Ru", "Ru", "Ru", "Ru", "Ru", "Ru", "Ru", "Ru", "Ru", "Ru", "Ru", "Ru", "Ru", "Ru", "Ru", "Ru", "Ru", "Ru", "Ru", "Ru", "Ru", "Ru", "Ru", "Ru", "Ru", "Ru", "Ru", "Ru", "Ru", "Ru", "Ru", "Ru", "Ru", "Ru", "Ru", "Ru", "Ru", "Ru", "Ru", "Ru", "Ru", "Ru", "Ru", "Ru", "Ru", "Ru", "Ru", "Ru", "Ru", "Ru", "Ru"], "positions_A": [[-10.813, 1.528, 19.237], [-11.129, 3.701, 20.406], [-9.184, 2.823, 17.712], [-12.818, 4.584, 18.324], [-12.802, 6.619, 20.296], [-10.65, 5.806, 17.712], [-9.055, 4.737, 19.475], [-8.914, 7.052, 20.404], [-7.333, 5.583, 17.712], [-10.954, 7.865, 19.238], [-10.65, 10.109, 20.294], [-9.546, 8.869, 17.347], [-5.396, 4.819, 19.236], [-5.552, 7.041, 20.294], [-3.537, 5.799, 17.522], [-7.307, 8.073, 18.318], [-7.217, 10.045, 19.904], [-5.032, 8.62, 17.346], [-8.879, 11.112, 18.319], [-8.959, 13.015, 20.404], [-7.069, 12.65, 17.346], [-0.0, -0.01, 15.416], [-1.14, 2.456, 15.416], [-2.716, 0.266, 15.428], [-4.261, -1.928, 15.454], [-5.792, -4.161, 15.416], [-2.273, 4.897, 15.431], [-3.839, 2.665, 15.454], [-5.376, 0.49, 15.532], [-6.899, -1.701, 15.428], [-3.387, 7.344, 15.431], [-4.95, 5.156, 15.431], [-6.511, 2.905, 15.428], [-8.028, 0.734, 15.454], [-1.415, -0.653, 13.379], [-2.546, 1.797, 13.379], [-4.102, -0.408, 13.379], [-5.659, -2.614, 13.379], [-7.215, -4.819, 13.379], [-3.678, 4.247, 13.379], [-5.234, 2.042, 13.379], [-6.79, -0.163, 13.379], [-0.99, 4.002, 13.379], [-4.81, 6.697, 13.379], [-6.366, 4.492, 13.379], [-7.922, 2.287, 13.379], [-2.122, 6.452, 13.379], [0.0, 0.0, 11.242], [-1.132, 2.45, 11.242], [-2.688, 0.245, 11.242], [-4.244, -1.96, 11.242], [-5.8, -4.166, 11.242], [-2.264, 4.9, 11.242], [-3.82, 2.695, 11.242], [-5.376, 0.49, 11.242], [-6.932, -1.715, 11.242], [-3.395, 7.351, 11.242], [-4.951, 5.146, 11.242], [-6.507, 2.94, 11.242], [-8.064, 0.735, 11.242], [-1.415, -0.653, 9.101], [-2.546, 1.797, 9.101], [-4.102, -0.408, 9.101], [-5.659, -2.614, 9.101], [-7.215, -4.819, 9.101], [-3.678, 4.247, 9.101], [-5.234, 2.042, 9.101], [-6.79, -0.163, 9.101], [-0.99, 4.002, 9.101], [-4.81, 6.697, 9.101], [-6.366, 4.492, 9.101], [-7.922, 2.287, 9.101], [-2.122, 6.452, 9.101], [0.0, 0.0, 7.064], [-1.132, 2.45, 7.064], [-2.688, 0.245, 7.064], [-4.244, -1.96, 7.064], [-5.8, -4.166, 7.064], [-2.264, 4.9, 7.064], [-3.82, 2.695, 7.064], [-5.376, 0.49, 7.064], [-6.932, -1.715, 7.064], [-3.395, 7.351, 7.064], [-4.951, 5.146, 7.064], [-6.507, 2.94, 7.064], [-8.064, 0.735, 7.064]]}}, {"contact_thickness": "6 planes", "contact_strains": [0.001, 0.001], "area_A2": 82.01, "weight": 0.5, "values": {"electron_barrier_eV": 0.745, "hole_barrier_eV": 1.241, "work_function_of_slab_underside_eV": 5.176, "vacuum_level_change_on_adding_sheet_eV": 0.064, "rigid_work_of_separation_J_per_m2": 2.354, "spacing_between_outer_planes_A": 2.104}, "largest_force_eV_per_A": 0.022, "structure_from_learned_potential": {"cell_A": [[-1.839, 9.556, 0.0], [-7.356, -6.371, 0.0], [0.0, 0.0, 29.661]], "symbols": ["Zr", "S", "S", "Zr", "S", "S", "Zr", "S", "S", "Zr", "S", "S", "Zr", "S", "S", "Zr", "S", "S", "Zr", "S", "S", "Ru", "Ru", "Ru", "Ru", "Ru", "Ru", "Ru", "Ru", "Ru", "Ru", "Ru", "Ru", "Ru", "Ru", "Ru", "Ru", "Ru", "Ru", "Ru", "Ru", "Ru", "Ru", "Ru", "Ru", "Ru", "Ru", "Ru", "Ru", "Ru", "Ru", "Ru", "Ru", "Ru", "Ru", "Ru", "Ru", "Ru", "Ru", "Ru", "Ru", "Ru", "Ru", "Ru", "Ru", "Ru", "Ru", "Ru", "Ru", "Ru", "Ru", "Ru", "Ru", "Ru", "Ru", "Ru", "Ru", "Ru", "Ru", "Ru", "Ru", "Ru", "Ru", "Ru", "Ru", "Ru", "Ru", "Ru", "Ru", "Ru", "Ru", "Ru", "Ru", "Ru", "Ru", "Ru", "Ru", "Ru", "Ru"], "positions_A": [[-5.657, -2.615, 21.629], [-5.602, -0.311, 22.654], [-3.953, -1.741, 19.86], [-7.552, 0.585, 21.243], [-7.386, 2.749, 22.551], [-5.886, 1.622, 19.542], [-3.884, 0.615, 20.87], [-3.821, 2.69, 22.362], [-1.856, 1.45, 19.545], [-5.587, 3.787, 20.881], [-5.532, 5.739, 22.658], [-3.718, 5.016, 19.543], [-0.127, 0.521, 21.25], [-0.326, 2.654, 22.661], [1.601, 1.834, 19.861], [-1.99, 3.683, 20.886], [-1.991, 5.755, 22.55], [0.082, 4.796, 19.86], [-3.781, 6.979, 21.243], [-3.93, 9.135, 22.543], [-1.983, 8.006, 19.576], [0.005, -0.004, 17.568], [-1.135, 2.459, 17.56], [-2.69, 0.27, 17.582], [-4.227, -1.945, 17.56], [-5.791, -4.185, 17.56], [-2.28, 4.883, 17.582], [-3.818, 2.694, 17.527], [-5.362, 0.488, 17.562], [-6.951, -1.712, 17.56], [-3.393, 7.355, 17.568], [-4.956, 5.137, 17.561], [-6.481, 2.93, 17.584], [-8.066, 0.732, 17.569], [-1.415, -0.653, 15.508], [-2.546, 1.797, 15.508], [-4.102, -0.408, 15.508], [-5.659, -2.614, 15.508], [-7.215, -4.819, 15.508], [-3.678, 4.247, 15.508], [-5.234, 2.042, 15.508], [-6.79, -0.163, 15.508], [-0.99, 4.002, 15.508], [-4.81, 6.697, 15.508], [-6.366, 4.492, 15.508], [-7.922, 2.287, 15.508], [-2.122, 6.452, 15.508], [0.0, 0.0, 13.342], [-1.132, 2.45, 13.342], [-2.688, 0.245, 13.342], [-4.244, -1.96, 13.342], [-5.8, -4.166, 13.342], [-2.264, 4.9, 13.342], [-3.82, 2.695, 13.342], [-5.376, 0.49, 13.342], [-6.932, -1.715, 13.342], [-3.395, 7.351, 13.342], [-4.951, 5.146, 13.342], [-6.507, 2.94, 13.342], [-8.064, 0.735, 13.342], [-1.415, -0.653, 11.219], [-2.546, 1.797, 11.219], [-4.102, -0.408, 11.219], [-5.659, -2.614, 11.219], [-7.215, -4.819, 11.219], [-3.678, 4.247, 11.219], [-5.234, 2.042, 11.219], [-6.79, -0.163, 11.219], [-0.99, 4.002, 11.219], [-4.81, 6.697, 11.219], [-6.366, 4.492, 11.219], [-7.922, 2.287, 11.219], [-2.122, 6.452, 11.219], [0.0, 0.0, 9.056], [-1.132, 2.45, 9.056], [-2.688, 0.245, 9.056], [-4.244, -1.96, 9.056], [-5.8, -4.166, 9.056], [-2.264, 4.9, 9.056], [-3.82, 2.695, 9.056], [-5.376, 0.49, 9.056], [-6.932, -1.715, 9.056], [-3.395, 7.351, 9.056], [-4.951, 5.146, 9.056], [-6.507, 2.94, 9.056], [-8.064, 0.735, 9.056], [-1.415, -0.653, 7.0], [-2.546, 1.797, 7.0], [-4.102, -0.408, 7.0], [-5.659, -2.614, 7.0], [-7.215, -4.819, 7.0], [-3.678, 4.247, 7.0], [-5.234, 2.042, 7.0], [-6.79, -0.163, 7.0], [-0.99, 4.002, 7.0], [-4.81, 6.697, 7.0], [-6.366, 4.492, 7.0], [-7.922, 2.287, 7.0], [-2.122, 6.452, 7.0]]}, "structure_after_dft": {"cell_A": [[-1.839, 9.556, 0.0], [-7.356, -6.371, 0.0], [0.0, 0.0, 29.661]], "symbols": ["Zr", "S", "S", "Zr", "S", "S", "Zr", "S", "S", "Zr", "S", "S", "Zr", "S", "S", "Zr", "S", "S", "Zr", "S", "S", "Ru", "Ru", "Ru", "Ru", "Ru", "Ru", "Ru", "Ru", "Ru", "Ru", "Ru", "Ru", "Ru", "Ru", "Ru", "Ru", "Ru", "Ru", "Ru", "Ru", "Ru", "Ru", "Ru", "Ru", "Ru", "Ru", "Ru", "Ru", "Ru", "Ru", "Ru", "Ru", "Ru", "Ru", "Ru", "Ru", "Ru", "Ru", "Ru", "Ru", "Ru", "Ru", "Ru", "Ru", "Ru", "Ru", "Ru", "Ru", "Ru", "Ru", "Ru", "Ru", "Ru", "Ru", "Ru", "Ru", "Ru", "Ru", "Ru", "Ru", "Ru", "Ru", "Ru", "Ru", "Ru", "Ru", "Ru", "Ru", "Ru", "Ru", "Ru", "Ru", "Ru", "Ru", "Ru", "Ru", "Ru", "Ru"], "positions_A": [[-5.66, -2.613, 21.604], [-5.514, -0.302, 22.54], [-3.931, -1.768, 19.844], [-7.556, 0.52, 21.38], [-7.257, 2.761, 22.438], [-6.148, 1.516, 19.486], [-3.908, 0.719, 20.46], [-3.822, 2.696, 22.042], [-1.637, 1.272, 19.486], [-5.488, 3.761, 20.457], [-5.57, 5.661, 22.539], [-3.676, 5.3, 19.486], [-0.068, 0.548, 21.378], [-0.376, 2.727, 22.541], [1.563, 1.839, 19.844], [-2.064, 3.609, 20.464], [-2.046, 5.641, 22.441], [0.1, 4.832, 19.844], [-3.837, 7.018, 21.379], [-3.997, 9.243, 22.439], [-1.981, 8.004, 19.676], [0.001, -0.005, 17.554], [-1.162, 2.47, 17.55], [-2.707, 0.279, 17.574], [-4.235, -1.954, 17.542], [-5.8, -4.177, 17.542], [-2.283, 4.867, 17.574], [-3.819, 2.695, 17.654], [-5.343, 0.506, 17.551], [-6.942, -1.71, 17.542], [-3.391, 7.354, 17.554], [-4.954, 5.109, 17.551], [-6.468, 2.94, 17.574], [-8.069, 0.737, 17.554], [-1.415, -0.653, 15.506], [-2.546, 1.797, 15.506], [-4.102, -0.408, 15.506], [-5.659, -2.614, 15.506], [-7.215, -4.819, 15.506], [-3.678, 4.247, 15.506], [-5.234, 2.042, 15.506], [-6.79, -0.163, 15.506], [-0.99, 4.002, 15.506], [-4.81, 6.697, 15.506], [-6.366, 4.492, 15.506], [-7.922, 2.287, 15.506], [-2.122, 6.452, 15.506], [0.0, 0.0, 13.38], [-1.132, 2.45, 13.38], [-2.688, 0.245, 13.38], [-4.244, -1.96, 13.38], [-5.8, -4.166, 13.38], [-2.264, 4.9, 13.38], [-3.82, 2.695, 13.38], [-5.376, 0.49, 13.38], [-6.932, -1.715, 13.38], [-3.395, 7.351, 13.38], [-4.951, 5.146, 13.38], [-6.507, 2.94, 13.38], [-8.064, 0.735, 13.38], [-1.415, -0.653, 11.229], [-2.546, 1.797, 11.229], [-4.102, -0.408, 11.229], [-5.659, -2.614, 11.229], [-7.215, -4.819, 11.229], [-3.678, 4.247, 11.229], [-5.234, 2.042, 11.229], [-6.79, -0.163, 11.229], [-0.99, 4.002, 11.229], [-4.81, 6.697, 11.229], [-6.366, 4.492, 11.229], [-7.922, 2.287, 11.229], [-2.122, 6.452, 11.229], [0.0, 0.0, 9.105], [-1.132, 2.45, 9.105], [-2.688, 0.245, 9.105], [-4.244, -1.96, 9.105], [-5.8, -4.166, 9.105], [-2.264, 4.9, 9.105], [-3.82, 2.695, 9.105], [-5.376, 0.49, 9.105], [-6.932, -1.715, 9.105], [-3.395, 7.351, 9.105], [-4.951, 5.146, 9.105], [-6.507, 2.94, 9.105], [-8.064, 0.735, 9.105], [-1.415, -0.653, 7.064], [-2.546, 1.797, 7.064], [-4.102, -0.408, 7.064], [-5.659, -2.614, 7.064], [-7.215, -4.819, 7.064], [-3.678, 4.247, 7.064], [-5.234, 2.042, 7.064], [-6.79, -0.163, 7.064], [-0.99, 4.002, 7.064], [-4.81, 6.697, 7.064], [-6.366, 4.492, 7.064], [-7.922, 2.287, 7.064], [-2.122, 6.452, 7.064]]}}], "notes_on_the_results": {"notes": ["a bond in the sheet has changed by over 10%, so the barriers only say where the free sheet's edges would lie"]}, "run_times": ["starting structure from the learned potential PET-MAD, 2 runs (86 to 99 atoms): 66 to 76 s each on 16 vCPUs (AMD EPYC, Intel Xeon).", "r²SCAN+rVV10 relaxation in our DFT code (86 atoms): 815 s on 16 vCPUs (AMD EPYC).", "r²SCAN+rVV10 single point in our DFT code, 2 runs (86 to 99 atoms): 167 to 217 s each on 60 vCPUs (AMD EPYC).", "r²SCAN+rVV10 single points on the whole and its two parts in our DFT code (86 atoms): 307 s on 16 vCPUs (Intel Xeon).", "r²SCAN+rVV10 relaxation in our DFT code (99 atoms): 385 s on 60 vCPUs (AMD EPYC).", "r²SCAN+rVV10 single points on the whole and its two parts in our DFT code (99 atoms): 72 s on 60 vCPUs (AMD EPYC)."]}